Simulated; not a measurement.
{"formula": "Nb5Si2As", "space_group": "I4/mcm", "property": "Bader charges", "method": {"name": "r²SCAN, with Bader's analysis of the density", "program": "our DFT code", "known_error": "In our tests on over 100 crystals, our DFT code's and VASP's mean charges of an element differed by 0.01 e in the median, and by about 0.3 e at most, in perchlorates, where our DFT code's match a calculation with all the electrons."}, "notes": ["A Bader charge is not an oxidation state: in a salt it's usually smaller, and in an alloy it also counts how the atoms share the space.", "Our own script averages the atoms' charges, and gives any maximum of the density on a bond between two like atoms of a non-metal or metalloid to those atoms.", "Electrons between the atoms, as in an electride, count as an atom's unless the density has a maximum there."], "values": {"mean_charges_e": {"Nb": 0.76, "Si": -1.19, "As": -1.43}, "mean_basin_volumes_Å3": {"Nb": 15.4, "Si": 16.3, "As": 20.1}}, "structure": {"cell": {"a": 6.603, "c": 11.906}, "sites": [["Nb", "4c", 0, 0, 0], ["Nb", "16l", 0.1647, 0.6647, 0.1476], ["Si", "8h", 0.3704, 0.8704, 0], ["As", "4a", 0, 0, 0.25]], "relaxed_in": "r²SCAN", "starting_structure": "a calculated one from the Alexandria database"}, "ground_state": {"method": "r²SCAN", "program": "our DFT code", "energy_above_hull_meV_per_atom": 3, "magnetic_order": "none"}, "run_times": {"this_property": ["Our DFT code, r²SCAN single point with Bader charges (16 atoms, 432 k-points): 18 s on 16 vCPUs (AMD EPYC)."]}}